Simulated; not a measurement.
{"formula": "Cu3N", "space_group": "Pm-3m", "property": "the gap in a hybrid that is tuned to an exact condition in this crystal", "method": {"name": "an optimally tuned hybrid, starting from the crystal as relaxed in r²SCAN", "program": "Our DFT code; Quantum ESPRESSO 7.5 and the patched development version 8.0dev_s227 for the tuning; Wannier90 4.0.3", "run_in": "an optimally tuned hybrid with spin–orbit coupling", "in_general": "It is a PBE-based variant of Wing et al.'s hybrid (arXiv:2012.03278). Exact exchange has a share 1/ε∞ at long range. At short range it is tuned until removing an electron from a valence Wannier function costs its level's depth. Elements beyond Ni bring spin–orbit coupling. On 16 simple solids' measured cells, ours missed measured gaps by 0.13 eV on average, 0.4 at worst, allowing for omitted zero-point motion. Quantum ESPRESSO gives the energies, Wannier90 the function, pydefect the images' term and our DFT code the bands. Our own scripts find the share and the function's level and spread, and take spin–orbit coupling and off-mesh edges from a simpler hybrid.", "caveats": ["With r²SCAN's permittivity in place of a hybrid's, this version's gaps lay 0.1 eV under the published method's on average in 16 solids, and 0.3 eV under at most."]}, "notes": ["The crystal as relaxed in r²SCAN was calculated, with no atom moved, in a hybrid based on PBE whose share of exact exchange changes smoothly with the distance between electrons, from one value to another, and is half-way at 1.3 Å. That distance, set by a range parameter of 0.2 per bohr, is held fixed. Quantum ESPRESSO and Wannier90 tuned the share, and our DFT code gave the bands."], "values": {"band_gap_by_the_optimally_tuned_hybrid_in_eV": 0.81, "excess_of_the_least_direct_gap_over_the_band_gap_by_the_optimally_tuned_hybrid_in_eV": 0.82, "tuned_share_of_exact_exchange_at_short_range_in_%": 24.7, "spread_of_the_Wannier_function_that_it's_tuned_on_in_Å²": 0.76}, "structure": {"cell": {"a": 3.788}, "sites": [["Cu", "3c", 0, 0.5, 0.5], ["N", "1b", 0.5, 0.5, 0.5]], "relaxed_in": "r²SCAN", "starting_structure": "a measured one from the Crystallography Open Database"}, "notes_on_the_results": {"notes": ["At long range the share is 8.0%, the inverse of the electronic permittivity, which by perturbation theory in r²SCAN is 12.5.", "The share at short range was tuned on a Wannier function of the topmost isolated valence bands (18 per formula unit). Of the functions nearest to Cu, which make up 71% of the levels near the valence top, it had the highest mean level in a first trial. Its centre is at Cu, and its spread is 0.76 Å².", "In exact theory, taking an electron out of the highest filled level costs just that level's depth. A solid's bands are too spread out to show whether a hybrid obeys this, so it is asked of the function. In a cell of 36 atoms, with 0.21 eV added for the hole's periodic images, taking the electron out cost 0.10 eV more than the depth at a share of 23%, and 0.14 eV less than the depth at a share of 27%. A straight line through those gives the tuned share, 24.7%. An error of a tenth in the images' term would move that by 0.3 points.", "Band gap in the tuned hybrid, with spin–orbit coupling: 0.81 eV, indirect, from R to M. The least direct gap is 1.62 eV, at a point near k = (0.5, 0.5, 0.27). Without the coupling the band gap is 0.91 eV. Here k is in the reciprocal axes of the conventional cell."]}, "run_times": {"this_calculation": ["Our DFT code, r²SCAN DFPT permittivity and Born charges with their ground state (4 atoms, 500 k-points, 5,324-point k-mesh for the density and further k-points of its own for the field's response): 42 s on 4 vCPUs (AMD EPYC).", "pydefect, image-charge correction: 1 s on 4 vCPUs (Intel Xeon).", "Our DFT code, PBE-based global hybrid single point (4 atoms, 256 k-points): 8 s on 16 vCPUs (AMD EPYC).", "Our DFT code, PBE-based global hybrid single point with band energies (4 atoms, 256 k-points, bands at 1 k-point): 14 s on 16 vCPUs (AMD EPYC).", "Our DFT code, range-separated hybrid single point (4 atoms, 256 k-points): 5 s on 16 vCPUs (AMD EPYC).", "Our DFT code, r²SCAN+SOC single point with band energies (4 atoms, 256 k-points, with a search for the band edges over many further k-points): 5 s on 4 vCPUs (AMD EPYC).", "Our DFT code, PBE-based global hybrid+SOC single point with band energies (4 atoms, 256 k-points, bands at 1 k-point): 1.8 min on 16 vCPUs (AMD EPYC)."]}}